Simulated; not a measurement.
{"formula": "Sn2P2S6", "space_group": "Pc", "property": "refractive index and optical absorption", "method": {"name": "r²SCAN by independent particles, moved to HSE06's gap, without excitons, local fields, phonons or spin–orbit coupling", "program": "dft", "known_error": "In our tests on 54 crystals with direct gaps over 1.2 eV, it missed the refractive index measured below the gap by 3% on average, while Abbe numbers were about a quarter too high, and absorption near the edge was often only half the measured."}, "notes": ["Local fields would lower the index and the absorption most for light polarised perpendicular to its layers. In our tests on four layered semiconductors, that index less the one within the layers was 0.2 to 0.6 too high, so a large birefringence may be half the real one, and a small one many times too small or of the wrong sign.", "The onsets share the error of HSE06's gap. In our tests on 150 semiconductors to which it gave 1 to 4 eV, HSE06 missed the measured gap by 0.3 eV on average, and was up to about 1 eV too narrow in ionic ones.", "Coordinates of k are in the reciprocal axes of the conventional cell.", "The remaining notes are on the crystal's structure and ground state.", "The gap in r²SCAN is typically 20 to 30% too narrow, by our tests."], "caution": "The crystal's structure or ground state is in some doubt; see the notes after the results.", "structure": {"cell": {"a": 6.601, "b": 7.577, "c": 11.885, "beta": 123.88}, "sites": [["Sn", "2a", 0, 0.1042, 0], ["Sn", "2a", 0.4599, 0.3623, 0.5175], ["P", "2a", 0.08, 0.3628, 0.6414], ["P", "2a", 0.3289, 0.1435, 0.7708], ["S", "2a", 0.101, 0.0527, 0.2494], ["S", "2a", 0.3121, 0.4507, 0.1524], ["S", "2a", 0.4889, 0.0681, 0.6723], ["S", "2a", 0.5569, 0.2309, 0.9612], ["S", "2a", 0.8575, 0.2513, 0.4562], ["S", "2a", 0.905, 0.4525, 0.726]], "relaxed_in": "r²SCAN", "starting_structure": "a measured one from the Crystallography Open Database"}, "values": {"refractive_index_at_long_wavelengths": 2.61, "electronic_permittivity": 6.81, "refractive_index_at_589_nm": 2.82, "refractive_index_at_589_nm_by_polarisation": {"along b": 2.77, "at 10° from c": 2.79, "nearly perpendicular to the bc plane": 2.89}, "birefringence_at_long_wavelengths": 0.089, "birefringence_at_589_nm": 0.117, "abbe_number": 9.3, "onset_of_direct_absorption_at_1_per_μm_eV": 3.0, "onset_above_band_gap_eV": 0.18, "onset_of_direct_absorption_at_10_per_μm_eV": 3.23, "direct_absorption_at_589_nm_per_μm": 0, "efficiency_of_an_ideal_solar_cell_0.5_μm_thick_by_direct_absorption_percent": 4.6}, "measured": ["Measured: refractive index 2.8 (single crystal, at 1313 nm)."], "ground_state": {"method": "r²SCAN", "program": "dft", "energy_above_hull_meV_per_atom": 0, "magnetic_order": "none"}, "notes_on_the_results": {"notes": ["Every transition is moved up by 0.45 eV, which makes the least direct gap 2.90 eV, as in HSE06. The band gap in HSE06 is 2.82 eV, and without phonons nothing is absorbed between the two.", "The transition across r²SCAN's least direct gap, at the zone-boundary point k = (0.5, 0, −1), is weak: its Kane energy 2|p|²/m is 0.13 eV, as a mean over polarisations. The first transition at that point whose mean Kane energy is 1 eV or more lies 0.46 eV higher.", "Some polarisation reaches 1 per μm at 2.95 eV, and at 3.09 eV all of them do, a spread of 0.14 eV. The first polarisation lies at 17° from a and the last along b, 90° apart.", "Up to 10 eV, the mean ε₂, smoothed, has a peak of 11 at 4.7 eV.", "Sunlight (AM1.5G) offers 3.0 mA/cm² above the band gap of 2.82 eV, of which a film 500 nm thick on a mirror, with no reflection at its front, absorbs 2.0 by direct transitions. With only the radiative loss of a perfect absorber with that gap, a film's efficiency would be 4.6%.", "The remaining notes are on the crystal's structure and ground state.", "Its volume ends 8% larger than in the measured structure from which it began, which is beyond the usual error."]}, "run_times": {"this_property": ["HSE06 single point with band energies (20 atoms, 24 k-points, bands at 6 k-points): 40 s on 32 vCPUs (AMD EPYC).", "r²SCAN single point with independent-particle optics, 2 runs (20 atoms, 36 k-points): 44 s (1 k-point for the optics, 35 empty bands) and 10 min (90 empty bands) on 4 vCPUs (AMD EPYC).", "Together these used 65 vCPU-minutes."]}}